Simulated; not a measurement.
{"formula": "Sr2CoScAsO3", "space_group": "P4/nmm", "property": "surface energy and work function", "of": {"face": "(0 0 1)", "termination": "O, with Sr at 0.31 Å beneath it as cut"}, "method": {"name": "r²SCAN on a slab", "program": "dft", "known_error": "In our r²SCAN tests on four faces of Fe and Ni, work functions were 0.25 to 1.0 eV too low, and Fe's mean surface energy matched measurement; other magnets' are untested."}, "notes": ["The slab was started in the crystal's magnetic order, and no other was tried at the face.", "The surface stress is rough: in our test on one face of a metal, it went from 0.8 to 1.9 N/m with the mesh and the thickness.", "The moments are sizes, for each element's outermost atoms, however deep those lie. Each is within a sphere whose radius is about 0.4 of its atom's shortest bond, so a change in that bond at the face changes the value by that alone.", "The cut breaks 12.2 Sr–O (2.41 Å) bonds per nm², for the two new faces together.", "The slab is bare and stoichiometric. A learned potential (PET-OMat) chose its cut, and r²SCAN relaxed it from the crystal's own positions, with its middle held. A reconstruction may have been missed, and no other thickness was tried.", "The remaining notes are on the crystal's structure and ground state.", "Without a U, r²SCAN can turn an insulating oxide or halide with moments into a metal.", "r²SCAN can give a metal moments that are too large, or that the real one lacks, and can choose the wrong order."], "caution": "The crystal's structure or ground state is in some doubt; see the notes after the results.", "values": {"surface_energy_J_per_m2": 0.91, "work_function_eV": 2.26, "tensile_surface_stress_averaged_over_directions_N_per_m": 1.6, "outer_atoms_move_out_from_slab_middle_A": {"O": -0.01}, "moment_within_spheres_of_topmost_atoms_μB": {"Co": 0.65}, "their_moment_within_spheres_in_the_crystal_μB": {"Co": 0.64}}, "structure": {"origin_choice": 2, "cell": {"a": 4.047, "c": 15.478}, "sites": [["Sr", "2c", 0.25, 0.25, 0.1821], ["Sr", "2c", 0.25, 0.25, 0.4124], ["Co", "2a", 0.75, 0.25, 0], ["Sc", "2c", 0.25, 0.25, 0.6957], ["As", "2c", 0.25, 0.25, 0.9258], ["O", "2c", 0.25, 0.25, 0.5679], ["O", "4f", 0.75, 0.25, 0.2827]], "relaxed_in": "r²SCAN", "starting_structure": "a calculated one from the Open Quantum Materials Database", "slab": {"atoms": 16, "thickness_A": 15.5, "surface_cell": {"a": 4.05, "b": 4.05, "gamma": 90.0}}}, "ground_state": {"method": "r²SCAN", "program": "dft", "energy_above_hull_meV_per_atom": 0, "magnetic_order": "ferromagnetic", "kind_of_order_is_decided_in_this_method": false}, "notes_on_the_results": {"notes": ["The remaining notes are on the crystal's structure and ground state.", "The magnetic order is undecided, since the lowest states are too close to rank with confidence."]}, "run_times": {"this_property": ["The learned potential PET-OMat, first guess at the structure, which DFT may not use (16 atoms): 8 s on 4 vCPUs (AMD EPYC).", "The learned potential PET-OMat, screening and relaxations of candidate slabs (at most 96 atoms, 14 faces): 2.9 min on 16 vCPUs (AMD EPYC).", "r²SCAN relaxation in a fixed cell (16 atoms, 81 k-points, spin-polarised, cell with vacuum, 6 steps): 16 s on 16 vCPUs (AMD EPYC).", "r²SCAN single point, 2 runs (16 atoms, spin-polarised): 21 s (196 k-points, cell with vacuum) and 37 s (980 k-points) on 16 vCPUs (AMD EPYC).", "Together these used 66 vCPU-minutes."]}}